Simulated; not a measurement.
{"formula": "MoP2O8", "space_group": "P2_12_12", "property": "Seebeck coefficient against doping and temperature", "of": {"carriers": "electrons"}, "method": {"name": "Boltzmann equation at a constant relaxation time, on HSE06's bands with spin–orbit coupling, as our own script fitted them to its levels and r²SCAN's", "program": "The DFT code and BoltzTraP2 26.3.1", "known_error": "In our only tests with gaps over 1 eV in r²SCAN, on three oxides and TiCoSb, whose gaps reach 2.2 eV, it fell short of all 14 measured coefficients, typically by a third."}, "notes": ["BoltzTraP2 interpolated the bands from 45 k-points that symmetry leaves distinct, and misses further points near the edges by about 1 meV.", "Each mass is that of one parabolic band with as many electrons and the same conductivity or Seebeck coefficient.", "While one sign of carrier conducts, the coefficient depends on how the relaxation time changes with energy, and not on its length. The second set of values has scattering in proportion to the density of states, which in doped crystals missed measurements by more, nearly always falling short, and sometimes had the wrong sign.", "Doping only moves the Fermi level in the static crystal's bands, which is crude at 10²¹ per cm³. Phonon drag and polarons are left out, and whether the crystal can be so doped or so heated isn't calculated.", "The remaining notes are on the crystal's structure and ground state.", "In a wide-gap oxide of Ti, V, Nb, Ta, Mo or W, the gap in r²SCAN+rVV10 is typically 0 to 15% below the measured edge of absorption, by our tests."], "caution": "Some of these results are doubtful; see the notes after them.", "values": {"net_doping_per_cm3": [1e+18, 1e+19, 1e+20, 1e+21], "seebeck_coefficient_microvolt_per_K": {"300 K": [-742, -544, -347, -159], "600 K": [-794, -596, -397, -197], "900 K": [-815, -616, -418, -217]}, "seebeck_coefficient_with_scattering_by_density_of_states_microvolt_per_K": {"300 K": [-672, -474, -279, -109], "600 K": [-761, -562, -364, -171], "900 K": [-805, -606, -408, -212]}, "seebeck_coefficient_by_axis_microvolt_per_K": {"a": {"300 K": [-754, -556, -359, -171], "600 K": [-805, -606, -408, -208], "900 K": [-822, -623, -425, -223]}, "b": {"300 K": [-735, -537, -340, -148], "600 K": [-784, -586, -387, -186], "900 K": [-806, -607, -408, -207]}, "c": {"300 K": [-662, -464, -269, -107], "600 K": [-786, -588, -391, -208], "900 K": [-859, -660, -463, -273]}}, "conductivity_over_relaxation_time_1e18_per_ohm_m_s": {"300 K": [0.0043, 0.043, 0.42, 3.8], "600 K": [0.0028, 0.028, 0.27, 2.5], "900 K": [0.0019, 0.019, 0.19, 1.8]}, "conductivity_over_relaxation_time_by_axis_1e18_per_ohm_m_s": {"a": {"300 K": [0.0058, 0.058, 0.57, 5.4], "600 K": [0.0041, 0.041, 0.41, 3.8], "900 K": [0.003, 0.03, 0.3, 2.8]}, "b": {"300 K": [0.0068, 0.068, 0.67, 5.9], "600 K": [0.004, 0.04, 0.4, 3.6], "900 K": [0.0027, 0.027, 0.27, 2.4]}, "c": {"300 K": [0.00032, 0.0032, 0.03, 0.17], "600 K": [0.00014, 0.0014, 0.014, 0.12], "900 K": [0.00011, 0.0011, 0.011, 0.1]}}, "fermi_level_above_the_conduction_band_bottom_eV": {"300 K": [-0.16, -0.1, -0.04, 0.03], "600 K": [-0.38, -0.26, -0.14, -0.02], "900 K": [-0.62, -0.44, -0.26, -0.08]}, "conductivity_mass_in_electron_masses": {"300 K": [6.6, 6.6, 6.7, 7.3], "600 K": [10, 10, 10, 11], "900 K": [14, 14, 15, 16]}, "seebeck_mass_in_electron_masses": {"300 K": [6.8, 6.8, 6.9, 6.6], "600 K": [5.1, 5.1, 5.1, 4.7], "900 K": [4.0, 4.0, 4.0, 3.7]}, "highest_power_factor_over_relaxation_time_1e10_W_per_m_K2_s": {"300 K": 9.8, "600 K": 9.8, "900 K": 8.4}, "doping_at_that_power_factor_per_cm3": {"300 K": 8e+20, "600 K": 1e+21, "900 K": 1e+21}, "seebeck_coefficient_at_that_power_factor_microvolt_per_K": {"300 K": -174, "600 K": -197, "900 K": -217}, "gap_of_these_bands_eV": 5.19}, "structure": {"cell": {"a": 4.89, "b": 7.315, "c": 7.616}, "sites": [["Mo", "2a", 0, 0, 0.2112], ["P", "4c", 0.2434, 0.8875, 0.6406], ["O", "2a", 0, 0, 0.7256], ["O", "2b", 0, 0.5, 0.2941], ["O", "4c", 0.2144, 0.8886, 0.0766], ["O", "4c", 0.2214, 0.8792, 0.4466], ["O", "4c", 0.2515, 0.2079, 0.2644]], "relaxed_in": "r²SCAN+rVV10", "starting_structure": "a calculated one from the Alexandria database"}, "ground_state": {"method": "r²SCAN+rVV10", "program": "dft", "energy_above_hull_meV_per_atom": 0, "magnetic_order": "none"}, "notes_on_the_results": {"notes": ["The electrons are so heavy that they may hop rather than move in bands, which the calculation assumes.", "The bands are r²SCAN's, corrected by a fit to HSE06's own levels at 39 k-points. Near the edges the fit misses a point that is left out of it by about 2 meV, on average.", "The bands have a gap of 5.19 eV, against a gap of 3.96 eV in r²SCAN with spin–orbit coupling.", "Within 0.3 eV of their bottom, the conduction bands have minima at the zone-boundary point k = (0.5, 0, 0.5) (one valley) and at the zone-boundary point k = (0.5, 0, 0.5) (one valley, 0.04 eV higher). Here k is in the reciprocal axes of the conventional cell. Valleys with a barrier of under 15 meV between them count as one.", "The values without an axis are for grains of all orientations side by side. It can conduct under 5% as well along c as it does at best, so the coefficient there is of little use.", "The highest power factor is sought among the dopings of 10¹⁷ to 10²¹ per cm³ that give the coefficient the carriers' own sign, and leave the Fermi level within 0.5 eV of the gap. At 600 and 900 K it is still rising at one of those limits."]}, "run_times": {"this_property": ["r²SCAN single point, 2 runs (22 atoms): 15 s (54 k-points) and 35 s (144 k-points) on 4 vCPUs (AMD EPYC).", "r²SCAN single point with band energies (22 atoms, 54 k-points, bands at 69 k-points): 20 s on 16 vCPUs (AMD EPYC).", "r²SCAN single point with band energies, 2 runs (22 atoms, 54 k-points): 24 s (bands at 8 k-points) and 26 s (bands at 12 k-points) on 4 vCPUs (AMD EPYC).", "r²SCAN+SOC single point with band energies, 3 runs (22 atoms, 54 k-points): from 36 s (bands at 9 k-points) to 49 s (bands at 36 k-points) on 16 vCPUs (Intel Xeon), summing to 2.1 min.", "Gaussian-process model of a hybrid's correction to the bands, 3 runs: 1 to 2 s each on 4 vCPUs (AMD EPYC), summing to 4 s.", "HSE06+SOC single point with band energies, 2 runs (22 atoms, 16 k-points, light settings): 7.0 min (bands at 12 k-points) and 8.0 min (bands at 18 k-points) on 16 vCPUs (Intel Xeon).", "BoltzTraP2, band interpolation and Boltzmann transport (22 atoms, 34 bands, 45 irreducible k-points): 7 s on 4 vCPUs (AMD EPYC).", "BoltzTraP2, band interpolation and search for valleys (22 atoms, 34 bands, 45 irreducible k-points): 2 s on 4 vCPUs (AMD EPYC).", "Together these used 4.7 vCPU-hours."]}}